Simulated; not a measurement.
{"material": "amorphous SiO₂/largely crystalline HfO₂ with an oxide layer of 50% Dy and 50% P", "family": "dipole layers between amorphous silica and largely crystalline hafnia", "design": {"dopant": "Dy", "codopant": "P", "share": 50}, "added_cations_1e14_per_cm2": {"Dy": 3.63, "P": 3.63}, "method": "Learned potentials made this structure. NEP89 quenched the two films, and PET-MAD relaxed them, and then, with every mass set to 25 u, melted the middle of the stack at 5000 K, held it at 3200 K for 4.5 ps, cooled it to 1400 K in 9 ps and then to 100 K, and relaxed it. r²SCAN in our DFT code at 500 eV (PAW, Γ point, dipole correction) then relaxed it for up to 12 steps, towards 0.12 eV/Å. Atoms tagged 0 stayed where the potentials put them, and those tagged 2 moved as one body. The undoped stacks' and crystalline oxides' values were calculated beforehand in our DFT code, with the same PAW files. A threshold shift is the vacuum step of a blank, which is the same stack with a layer of HfO₂, less this stack's. The learned potential is poor for open 4f shells, so it melted Y in place of Dy, and only the DFT relaxation tells the two apart. There Dy is trivalent, with its 4f electrons held in the core, so their levels are left out of the gap. In trials with P alone, no chain of bonds joined the silica to the hafnia in 3 of 16 cells. The shift of such a cell is that of two separate faces with the oxide between them, and not of a bonded gate stack.", "check_against_measurements": "This method missed its check: for six elements, differences between mean shifts were 0.32 V off, where 0.25 was allowed and predicting no change gives 0.44. That supports a large change's direction, and not its size. The other quantities are unchecked. Measured with Dy alone, in other stacks: about −0.25 V from a 1 nm cap, of which an unknown share reached the interface (Van Elshocht et al., Journal of Vacuum Science and Technology B 27, 209, 2009). No measured shift was compared for P.", "limits": "There is no silicon channel, gate metal or fixed charge, and the layer was put at the interface by hand. The potentials have no explicit long-range electrostatics. PET-MAD's energies favour large dipoles more than r²SCAN's do, so it probably exaggerates differences between layers. The slab's free faces can set its gap. The melt's height is fixed by an assumed volume for each oxide, which the added thickness mostly repeats.", "note": "This is one small glass. Its step scatters from glass to glass by 0.6 to 1.2 V, depending on the layer, so only the mean of many is a prediction. A state's shares are as our DFT code divides it among the atoms, and another division would give other shares.", "caution": "Some of these results are doubtful; see the notes after them.", "zero_of_the_shifts": "The blank only adds HfO₂ to HfO₂, which should shift nothing, yet its vacuum step lies 0.26 ± 0.05 V from that of the stack with no layer, for an unknown cause. So the zero of these shifts is unsure by about that much, and those from the blank were mostly more negative than the measured ones. This layer's mean shift is negative from the blank and positive from the stack with no layer, so the calculation doesn't show which way it moves a threshold.", "threshold_shift_of_all_cells_V": {"mean": -0.204, "standard_error": 0.08, "cells": 128, "mean_from_the_stack_with_no_layer": 0.061}, "r2SCAN": {"vacuum_step_hafnia_less_silica_eV": -2.001, "slab_gap_eV": 3.686, "highest_filled_state_shares": {"O": 0.95, "Si": 0.03, "Hf": 0.0, "P": 0.01, "Dy": 0.01}, "lowest_empty_state_shares": {"O": 0.4, "Si": 0.0, "Hf": 0.6, "P": 0.0, "Dy": 0.0}, "threshold_shift_V": 0.451, "largest_force_left_eV_per_angstrom": 0.512, "dopants": {"Dy": {"effective_coordination_number": 5.57, "oxygen_bond_angstrom": 2.277, "share_of_its_oxygens_on_Si": 0.22, "share_of_its_oxygens_on_Hf": 0.65}, "P": {"effective_coordination_number": 3.89, "oxygen_bond_angstrom": 1.538, "share_of_its_oxygens_on_Si": 0.19, "share_of_its_oxygens_on_Hf": 0.56}}, "Si_O_Si_bridges": 44, "oxygens_on_one_Si": 8, "O_O_bonds": 0}, "structure_from_the_learned_potentials": {"cell_angstrom": [10.5, 10.5, 30.0], "elements": "O O Si O O O O O O O Si O O O Si Si O O Si Si O O Si Si O O Si O Si Si O Si Si Si Si Si O Si Si O Si O Si O O O O O Si O O O O O O Si O O O O O O O Si O O Si O O O O O Hf O O Hf O O O O O Hf Hf Hf O Hf O O O O Hf O O O Hf O O Hf Hf O O O O O O O Hf O O O Hf Hf Hf O O O O O O O O Hf O O O Hf Hf Hf O Hf O Hf O O Hf O O O O Hf Hf Hf O O O O P O O P O Dy Dy O O O O Dy O O O P O Dy O P O O", "tags": "010111010010110100001001011111000111000000000101000011110111110111111000211212212211112222212211112211211212211121122121221121121222211211221221111111111111111111111111", "positions_angstrom": [[8.918, 8.432, 8.44], [3.504, 0.007, 12.501], [9.775, 1.052, 7.206], [7.957, 10.19, 10.209], [9.828, 8.185, 10.778], [5.652, 0.69, 11.122], [4.837, 8.443, 8.038], [9.47, 6.461, 13.269], [6.283, 1.078, 8.654], [0.777, 1.049, 6.619], [6.604, 7.788, 12.143], [5.702, 6.305, 5.61], [1.12, 9.898, 10.165], [4.878, 6.677, 10.015], [7.134, 6.383, 6.482], [0.914, 8.433, 10.846], [3.78, 4.45, 5.355], [2.109, 9.531, 5.494], [1.842, 8.138, 6.336], [5.511, 2.351, 8.008], [7.586, 8.18, 13.391], [2.535, 3.349, 7.308], [4.111, 5.93, 6.005], [7.801, 3.927, 10.425], [6.579, 3.515, 7.785], [10.152, 8.613, 14.524], [0.663, 1.013, 9.948], [3.616, 5.254, 11.62], [8.821, 7.536, 14.25], [8.504, 8.671, 9.984], [4.159, 5.885, 7.629], [8.142, 3.76, 7.508], [2.794, 3.078, 8.878], [3.068, 0.478, 13.995], [2.131, 5.491, 10.897], [9.874, 5.058, 12.567], [8.94, 2.442, 6.907], [2.239, 0.499, 6.192], [9.228, 8.556, 6.849], [8.087, 7.658, 6.08], [5.133, 6.892, 8.472], [8.111, 5.044, 6.482], [3.501, 2.99, 6.044], [4.367, 2.756, 9.077], [4.866, 2.257, 6.534], [0.291, 1.814, 11.248], [2.849, 6.98, 5.686], [6.241, 4.492, 10.58], [3.508, 9.333, 8.367], [3.264, 0.193, 7.473], [6.653, 6.576, 8.024], [2.259, 8.384, 7.904], [7.372, 7.754, 10.698], [0.868, 5.113, 11.846], [2.528, 1.962, 13.985], [4.55, 10.031, 11.358], [0.204, 7.961, 6.392], [2.249, 4.428, 9.656], [7.641, 2.315, 10.631], [5.951, 6.32, 12.393], [5.358, 8.8, 12.015], [1.773, 9.902, 14.439], [8.663, 4.085, 9.018], [6.929, 0.944, 10.16], [3.767, 9.689, 9.955], [8.715, 4.723, 11.47], [5.167, 5.579, 11.177], [1.962, 1.772, 9.312], [9.887, 3.935, 13.665], [9.102, 10.183, 6.597], [2.8, 1.732, 5.261], [9.939, 0.973, 8.826], [10.346, 7.842, 24.312], [5.098, 10.127, 20.92], [3.292, 2.182, 18.676], [6.846, 2.595, 24.314], [1.571, 2.408, 20.652], [1.599, 3.888, 24.686], [3.346, 1.119, 22.925], [5.081, 7.665, 20.934], [10.344, 9.094, 22.728], [3.346, 2.593, 24.312], [3.359, 8.804, 20.607], [10.31, 8.717, 20.68], [10.161, 7.34, 18.804], [5.001, 6.208, 19.53], [8.596, 1.449, 24.739], [3.346, 6.37, 22.927], [6.847, 6.369, 22.926], [8.594, 9.138, 24.686], [8.596, 5.257, 23.214], [8.637, 10.172, 21.107], [10.347, 6.372, 22.922], [1.595, 1.447, 24.736], [3.419, 9.428, 16.745], [6.837, 7.079, 19.197], [3.063, 9.968, 18.921], [10.424, 3.616, 20.652], [3.346, 7.843, 24.313], [5.096, 1.447, 24.738], [10.424, 10.013, 19.166], [1.454, 8.098, 16.821], [10.346, 1.121, 22.926], [3.354, 7.318, 19.107], [3.613, 7.518, 16.045], [5.097, 6.697, 24.738], [3.428, 3.438, 20.662], [6.845, 9.093, 22.73], [10.345, 3.844, 22.732], [7.277, 9.84, 19.027], [6.885, 8.689, 20.616], [8.668, 0.748, 19.308], [6.847, 7.842, 24.313], [3.325, 4.762, 19.14], [7.848, 5.031, 17.396], [5.092, 3.888, 24.687], [8.593, 3.889, 24.688], [1.602, 4.988, 21.049], [6.846, 1.12, 22.926], [8.874, 2.304, 20.728], [8.598, 6.697, 24.739], [5.096, 0.007, 23.213], [8.651, 7.561, 20.839], [5.102, 2.372, 20.776], [3.346, 3.843, 22.728], [1.655, 0.839, 19.301], [6.939, 3.209, 20.684], [1.595, 0.008, 23.211], [4.948, 4.97, 21.141], [5.096, 5.258, 23.214], [5.095, 9.137, 24.686], [8.595, 0.008, 23.213], [6.846, 3.842, 22.73], [1.671, 10.224, 21.078], [1.593, 6.162, 19.286], [1.594, 9.138, 24.684], [5.252, 5.572, 17.405], [8.518, 4.854, 20.951], [3.346, 9.092, 22.729], [10.346, 2.593, 24.314], [8.608, 6.072, 19.291], [1.595, 5.258, 23.214], [1.595, 6.697, 24.738], [10.403, 4.858, 19.102], [1.633, 6.436, 14.796], [0.137, 2.242, 15.789], [0.56, 9.462, 13.582], [5.106, 9.697, 17.483], [8.55, 7.402, 15.817], [6.427, 4.547, 17.578], [1.17, 8.582, 12.48], [9.858, 8.674, 16.96], [5.26, 0.719, 18.954], [2.135, 5.715, 17.16], [10.47, 2.029, 18.416], [7.081, 1.952, 19.074], [3.995, 0.107, 15.245], [3.555, 3.875, 17.18], [1.365, 0.48, 17.149], [1.516, 7.646, 20.716], [5.818, 3.288, 16.963], [0.059, 1.346, 16.96], [1.814, 7.1, 10.483], [0.459, 2.209, 13.352], [6.396, 4.466, 19.186], [2.186, 6.889, 16.074], [9.299, 0.415, 17.014], [10.228, 0.114, 13.16]]}, "structure_after_r2SCAN": {"cell_angstrom": [10.5, 10.5, 30.0], "elements": "O O Si O O O O O O O Si O O O Si Si O O Si Si O O Si Si O O Si O Si Si O Si Si Si Si Si O Si Si O Si O Si O O O O O Si O O O O O O Si O O O O O O O Si O O Si O O O O O Hf O O Hf O O O O O Hf Hf Hf O Hf O O O O Hf O O O Hf O O Hf Hf O O O O O O O Hf O O O Hf Hf Hf O O O O O O O O Hf O O O Hf Hf Hf O Hf O Hf O O Hf O O O O Hf Hf Hf O O O O P O O P O Dy Dy O O O O Dy O O O P O Dy O P O O", "tags": "010111010010110100001001011111000111000000000101000011110111110111111000211212212211112222212211112211211212211121122121221121121222211211221221111111111111111111111111", "positions_angstrom": [[8.918, 8.432, 8.44], [3.531, -0.033, 12.547], [9.775, 1.052, 7.206], [7.934, 10.138, 10.204], [9.799, 8.129, 10.758], [5.648, 0.638, 11.129], [4.837, 8.443, 8.038], [9.535, 6.169, 13.185], [6.283, 1.078, 8.654], [0.777, 1.049, 6.619], [6.586, 7.688, 12.118], [5.702, 6.305, 5.61], [1.11, 9.799, 10.009], [4.869, 6.654, 10.014], [7.134, 6.383, 6.482], [0.891, 8.349, 10.71], [3.78, 4.45, 5.355], [2.109, 9.531, 5.494], [1.842, 8.138, 6.336], [5.511, 2.351, 8.008], [7.617, 7.964, 13.358], [2.535, 3.349, 7.308], [4.111, 5.93, 6.005], [7.775, 3.856, 10.397], [6.579, 3.515, 7.785], [10.171, 8.336, 14.344], [0.704, 0.937, 9.915], [3.594, 5.184, 11.577], [8.832, 7.217, 14.13], [8.474, 8.625, 9.972], [4.159, 5.885, 7.629], [8.142, 3.76, 7.508], [2.794, 3.078, 8.878], [3.143, 0.03, 14.124], [2.119, 5.431, 10.841], [9.938, 4.767, 12.496], [8.94, 2.442, 6.907], [2.239, 0.499, 6.192], [9.228, 8.556, 6.849], [8.087, 7.658, 6.08], [5.133, 6.892, 8.472], [8.111, 5.044, 6.482], [3.501, 2.99, 6.044], [4.367, 2.756, 9.077], [4.866, 2.257, 6.534], [0.504, 1.594, 11.344], [2.849, 6.98, 5.686], [6.224, 4.44, 10.536], [3.508, 9.333, 8.367], [3.264, 0.193, 7.473], [6.653, 6.576, 8.024], [2.259, 8.384, 7.904], [7.34, 7.699, 10.674], [0.842, 4.952, 11.685], [2.911, 1.58, 14.607], [4.563, 9.975, 11.369], [0.204, 7.961, 6.392], [2.258, 4.432, 9.578], [7.634, 2.252, 10.605], [5.913, 6.237, 12.366], [5.364, 8.747, 12.058], [1.569, 9.936, 14.206], [8.663, 4.085, 9.018], [6.914, 0.893, 10.15], [3.758, 9.652, 9.979], [8.682, 4.533, 11.505], [5.142, 5.51, 11.136], [1.962, 1.76, 9.288], [10.009, 3.554, 13.519], [9.102, 10.183, 6.597], [2.8, 1.732, 5.261], [9.939, 0.973, 8.826], [10.615, 6.332, 23.754], [5.319, 8.672, 20.378], [3.513, 0.82, 18.166], [7.114, 1.084, 23.757], [1.826, 0.97, 20.196], [1.867, 2.377, 24.128], [3.614, -0.392, 22.367], [5.315, 6.199, 20.383], [10.613, 7.583, 22.171], [3.615, 1.082, 23.755], [3.626, 7.377, 20.031], [10.597, 7.286, 20.119], [10.49, 6.044, 18.232], [5.26, 4.786, 18.93], [8.865, -0.062, 24.181], [3.614, 4.859, 22.369], [7.116, 4.858, 22.368], [8.863, 7.627, 24.129], [8.865, 3.746, 22.656], [8.926, 8.682, 20.611], [10.616, 4.861, 22.365], [1.864, -0.064, 24.179], [3.864, 7.964, 16.292], [7.096, 5.664, 18.662], [3.33, 8.608, 18.299], [10.628, 2.186, 20.045], [3.615, 6.333, 23.756], [5.364, -0.064, 24.18], [10.64, 8.704, 18.687], [1.844, 6.887, 16.285], [10.614, -0.39, 22.368], [3.649, 5.977, 18.478], [3.885, 6.161, 15.317], [5.365, 5.186, 24.181], [3.644, 2.028, 20.055], [7.114, 7.582, 22.172], [10.614, 2.334, 22.174], [7.462, 8.518, 18.629], [7.137, 7.213, 20.079], [8.845, -0.575, 18.952], [7.116, 6.331, 23.756], [3.568, 3.402, 18.554], [8.091, 3.735, 16.815], [5.36, 2.377, 24.129], [8.861, 2.378, 24.131], [1.858, 3.52, 20.475], [7.115, -0.391, 22.369], [9.002, 0.926, 20.357], [8.867, 5.186, 24.181], [5.364, -1.504, 22.656], [8.946, 6.126, 20.245], [5.308, 0.925, 20.221], [3.614, 2.333, 22.171], [1.93, -0.508, 18.791], [7.077, 1.9, 20.105], [1.863, -1.503, 22.653], [5.298, 3.484, 20.554], [5.364, 3.747, 22.656], [5.364, 7.627, 24.129], [8.863, -1.502, 22.656], [7.114, 2.332, 22.173], [1.963, 8.762, 20.502], [1.892, 4.751, 18.696], [1.863, 7.627, 24.127], [5.501, 4.28, 16.774], [8.771, 3.458, 20.296], [3.615, 7.581, 22.172], [10.615, 1.082, 23.757], [8.934, 4.734, 18.645], [1.864, 3.747, 22.656], [1.863, 5.186, 24.181], [10.689, 3.53, 18.531], [1.706, 5.282, 14.263], [0.105, 1.447, 15.725], [0.409, 9.31, 13.394], [5.541, 8.183, 16.986], [8.697, 6.863, 15.667], [6.658, 3.242, 16.92], [1.188, 8.511, 12.337], [10.354, 7.746, 16.668], [5.528, -0.689, 18.461], [2.414, 4.434, 16.537], [10.614, 0.85, 18.254], [7.29, 0.61, 18.549], [3.961, -0.856, 15.179], [3.827, 2.478, 16.46], [1.289, -0.618, 16.736], [1.814, 6.191, 20.157], [6.088, 2.011, 16.231], [0.06, 0.353, 16.722], [1.792, 7.016, 10.397], [0.624, 1.86, 13.458], [6.543, 3.052, 18.504], [2.431, 5.627, 15.482], [9.311, -0.555, 16.754], [9.972, -0.114, 13.006]]}, "notes_on_the_results": {"known_limit": "Where our DFT code holds a lanthanide's 4f shell in the core, it uses pslibrary's PAW files with an added f projector. That projector was set by agreement with VASP, so a repeat in VASP isn't wholly independent. "}, "run_times": ["melt and quench of 2 cells with the learned potential PET-MAD, 64 runs (168 atoms): 2,572 to 6,268 s each on 4 vCPUs (AMD EPYC, Intel Xeon).", "r²SCAN relaxation in our DFT code, 128 runs (168 atoms): 143 to 1,090 s each on 16 vCPUs (AMD EPYC, Intel Xeon).", "HSE06 single point in our DFT code, 4 runs (168 atoms): 658 to 1,428 s each on 16 vCPUs (AMD EPYC, Intel Xeon)."]}